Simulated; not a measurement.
{"formula": "C16H15ClN2O6", "space_group": "P-1", "property": "band gap", "method": {"name": "HSE06, without phonons or spin–orbit coupling, but for the values that name the coupling", "program": "dft", "known_error": ""}, "notes": ["HSE06's band edges were sought on its k-mesh, at points where the ground state's bands lie at or near their edges, and where its own levels pointed to a narrower gap. So a place that symmetry doesn't fix is usually taken from those bands, and is only rough.", "Coordinates of k are in the reciprocal axes of the conventional cell."], "values": {"band_gap_eV": 2.42, "gap_type": "indirect", "valence_top_at": "zone-boundary point k = (0.5, 0, 0)", "conduction_bottom_at": "zone-boundary point k = (0, 0.5, 0)", "least_direct_gap_eV": 2.55, "least_direct_gap_at": "near k = (0.35, −0.25, 0.44)", "band_gap_with_spin_orbit_eV": 2.42}, "structure": {"cell": {"a": 7.545, "b": 8.132, "c": 13.084, "alpha": 74.67, "beta": 79.18, "gamma": 85.72}, "sites": [["C", "2i", 0.01, 0.2034, 0.3925], ["C", "2i", 0.0376, 0.7059, 0.4415], ["C", "2i", 0.0979, 0.7174, 0.5348], ["C", "2i", 0.0956, 0.8913, 0.8626], ["C", "2i", 0.1345, 0.2267, 0.5746], ["C", "2i", 0.1442, 0.6237, 0.3583], ["C", "2i", 0.1778, 0.1374, 0.4134], ["C", "2i", 0.1915, 0.8726, 0.9561], ["C", "2i", 0.239, 0.3727, 0.9538], ["C", "2i", 0.2439, 0.1488, 0.5031], ["C", "2i", 0.2757, 0.3257, 0.8577], ["C", "2i", 0.3078, 0.3972, 0.1254], ["C", "2i", 0.3583, 0.3333, 0.0274], ["C", "2i", 0.4349, 0.2347, 0.8336], ["C", "2i", 0.4439, 0.8072, 0.0953], ["C", "2i", 0.4798, 0.7575, 0.999], ["H", "2i", 0.0327, 0.0398, 0.1251], ["H", "2i", 0.0364, 0.8071, 0.6787], ["H", "2i", 0.0675, 0.7664, 0.8536], ["H", "2i", 0.1214, 0.5721, 0.2221], ["H", "2i", 0.1182, 0.7922, 0.0306], ["H", "2i", 0.1163, 0.444, 0.9734], ["H", "2i", 0.1774, 0.9631, 0.7883], ["H", "2i", 0.1817, 0.2373, 0.6455], ["H", "2i", 0.1815, 0.3599, 0.802], ["H", "2i", 0.2141, 0.9968, 0.9683], ["H", "2i", 0.3213, 0.8779, 0.1159], ["H", "2i", 0.3759, 0.0971, 0.5169], ["H", "2i", 0.3882, 0.4329, 0.2572], ["H", "2i", 0.4666, 0.195, 0.7593], ["H", "2i", 0.4571, 0.6793, 0.8208], ["O", "2i", 0.0652, 0.647, 0.2741], ["O", "2i", 0.1581, 0.4743, 0.1406], ["O", "2i", 0.2215, 0.0227, 0.2665], ["O", "2i", 0.2856, 0.5426, 0.3688], ["O", "2i", 0.3636, 0.7917, 0.9287], ["O", "2i", 0.442, 0.0025, 0.3542], ["N", "2i", 0.2885, 0.0482, 0.339], ["N", "2i", 0.4195, 0.3743, 0.1958], ["Cl", "2i", 0.3063, 0.6394, 0.5652]], "relaxed_in": "r²SCAN+rVV10", "starting_structure": "a measured one from the Crystallography Open Database"}, "ground_state": {"method": "r²SCAN+rVV10", "program": "dft", "energy_above_hull_meV_per_atom": 310, "band_gap_eV": 1.62, "magnetic_order": "none"}, "notes_on_the_results": {"notes": ["Spin–orbit coupling doesn't change the gap in r²SCAN on this structure, and so is taken not to change HSE06's.", "The remaining notes are on the crystal's structure and ground state.", "Its volume ends 6% smaller than in the measured structure from which it began. The calculation leaves out thermal and zero-point expansion."]}, "run_times": {"this_property": ["HSE06 single point with band energies (80 atoms, 12 k-points, bands at 8 k-points): 25 s on 32 vCPUs (AMD EPYC).", "r²SCAN single point, 2 runs (80 atoms): 6 s (18 k-points) and 13 s (60 k-points) on 16 vCPUs (AMD EPYC).", "r²SCAN single point with band energies, 3 runs (80 atoms, 18 k-points): from 9 s (bands at 15 k-points) to 23 s (bands at 73 k-points) on 16 vCPUs (AMD EPYC), summing to 53 s.", "r²SCAN+SOC single point with band energies (80 atoms, 18 k-points, with a search for the band edges over many further k-points): 26 s on 16 vCPUs (AMD EPYC).", "Together these used 39 vCPU-minutes.", "Of these, the runs added for a study of the band edges with spin–orbit coupling (methods run: r²SCAN, r²SCAN+SOC) used 26 vCPU-minutes.", "A calculation may also rest on runs that weren't added for it."]}}